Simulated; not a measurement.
{"film": "amorphous In–Ga–Zn oxide (In:Ga:Zn = 2:1:1)", "defect": "one Cl in place of an O", "series": "Cl atoms in place of O in amorphous In–Ga–Zn oxide (In:Ga:Zn = 2:1:1), from site to site", "method": "Plane-wave PAW DFT in our DFT code, at the one k-point (¼, ¼, ¼) and at the film's own fixed lattice. r²SCAN found the structures, with the middle of a smooth cutoff at 330 eV in the searches and then at 540 eV. HSE06, DD-PBE0 and HISS are single points at those structures, at 510 eV. DD-PBE0 has 1/ε∞ = 0.267 of exact exchange, by the film's calculated ε∞, and HISS is a double range-separated hybrid. An even number of electrons was relaxed without spin, and then tested for a lower magnetic state in r²SCAN, but not in the hybrids. \"HSE06, relaxed\" is no single point, but has each structure converged again in HSE06. At each charge DFT relaxed starting structures about the site. Where a first round of those gave a form of the wanted sort, with an even number of electrons, a learned potential proposed more. The lowest form of that sort was taken, which needn't be the lowest in the cell. Where hops were searched, it then settled, step by step, into any lower minimum that it reaches with its charge kept, either over less than 0.2 eV or, if that minimum is no hop away, by a way no higher than its lowest hop. The film wasn't annealed about it. At +1 it's the ion Cl⁻ at the chosen O's site, or within 2.5 Å of it. At −1, r²SCAN searched for a form that traps two further electrons on metals, of which one lies within 4.2 Å of that site or of the ion. Where there is none, or the level (+1/−1) lies over the conduction edge, it's a shallow donor as far as this search shows, and any such trap is at most metastable. Its starts had the ion at or beside its site, so that form and level are for an ion that has had no time to diffuse away. Parting into a neutral vacancy and a distant ion is often lower, and is estimated apart, where both were calculated. That adds the vacancy's formation energy to that of the added ion that is its cell's lowest in r²SCAN, with no interaction or barrier. Charge 0 wasn't searched, since all three traps of one electron that we tested gave it to the band in a larger cell. A formation energy has the Fermi level at the same method's conduction edge, counts Cl from ½Cl₂ and O from ½O₂ at rest, and has Kumagai and Oba's correction for a charge's images. A level (q/q′) is the Fermi level at which those charges' lowest forms tie. Unless they say otherwise, levels are counted from the same method's conduction edge in the perfect cell, with its atoms at rest, so a positive one is in the band. The valence edge is that cell's highest filled level, and a level under it means that the holes would rather be in the band. Two charges' forms may lie at different places, and what is calculated from both then includes the energy of that move. The edges are from a 2×2×2 mesh through Γ. Electrons that spread over more than a quarter of the atoms are the band's, and give no value. Atoms' charges and spins, lengths and harmonic wavenumbers are r²SCAN's, the last with all but the defect's own atoms held. A free energy adds the ideal gases, those atoms' modes and an O₂'s spin states, less the chosen O's three modes for each O of the film that those atoms include or replace, and no other change in the film's vibrations or edges. To see whether the glass itself had relaxed, each of r²SCAN's forms was undone and relaxed, which can miss a gain. A form one hop away wasn't, and may include one. It's the end of a hop that was recorded, and others may end lower. In, Ga and Zn count as bonded to O, F or N within 2.65, 2.35 and 2.5 Å, and to Cl within 0.35 more. Two anions are bonded within 2.1 Å, or 2.3 with Cl. A metal's count of O leaves out an added O₂. Its bond to O is broken or made if it passes that length by 0.15 Å on both sides. Coordinates are in Å from the middle of the defect's anions, or from the O that has most of a lone hole, as are a form's distances to the chosen site and to other forms. The film's change leaves out any atom that is added or taken out, with its bonds.", "film's_making": "The film is modelled by 8 cubic, periodic and stoichiometric cells of 171 atoms, with no surface and no hydrogen of their own. A learned potential cooled each from a melt, at 10 K/ps from 1,900 to 700 K, at no pressure. r²SCAN relaxed the cells to zero pressure, though a cube keeps a shear stress of about 1 GPa, and aged them: it put a vacancy (neutral, and +2) or a proton at each O, or a hydride beside each metal atom, relaxed, undid that and relaxed again, and kept any form that was over 0.04 eV lower with no O–O or metal–metal bond. A wider search can still find lower ones. A sputtered or ALD film isn't made so, and its structure may differ.", "known_errors": "At 30 sites of ten such defects in three compositions, r²SCAN's search was repeated with up to twice the starts and other random shakes. Of their 55 forms, 51 kept their energy within 0.05 eV. The other four differed by 0.3 to 0.5 eV (20 to 35% of r²SCAN's mean gap), two each way, so a search can miss a lower form. The two that fell were among the five traps beside F or Cl, so the level (+1/−1) may well be too high, there by 0.15 eV. In cells four times as large, relaxed again in r²SCAN at the lower cutoff and with no new search, 55 formation energies moved by 0.13 eV, and 39 levels by 0.12 (root mean squares; both about 9% of that gap). Those of charged added O, of two holes and of two trapped electrons moved by up to 0.5. At the same structures, 16 r²SCAN levels differed in VASP by 0.04 eV, and 47 formation energies by 0.08 (root mean squares; 3 and 6% of that gap). At 15 sites this defect's formation energy at +1 was higher there, by 0.13 eV (9%) on average, for a reason that we haven't traced. From each method's conduction edge, 27 two-electron levels of added O, and of N, F or Cl in an O's place, lay on average 0.60 eV higher in r²SCAN than in the RPA with G₀W₀'s edge, and 0.42 higher in HSE06 (20 and 14% of G₀W₀'s gap). DD-PBE0's and HISS's differed from the RPA's by 2 and 4% of it (root mean squares).", "lab_check": "No energy or level of this defect in an amorphous film was compared with a measurement, so those and their trends with composition are unchecked. In crystals, the enthalpies of making ZnCl₂, GaCl₃ and InCl₃ from their metals' oxides and Cl₂, with O₂ given off, were compared with measured ones, at 298 K and with r²SCAN's harmonic modes. HSE06's were 0.06 eV off for each Cl (a root mean square; 25% of these small enthalpies), within our bar of 0.2 eV, r²SCAN's 28%, DD-PBE0's 24% and HISS's 9%. HSE06's changes between metals were off by 12% of the measured changes, within our bar of 50%. None has dispersion, which would lower these open crystals, so errors may cancel there. HSE06's gap of amorphous InGaZnO₄ is 21% under measured ones, and DD-PBE0's and HISS's are 8 to 9% over.", "cell": {"atoms": "In36 Ga18 Zn18 O99", "side_Å": 13.01, "film's_density_g/cm³": 6.1}, "site": "cell 2, site 107 (In3Zn), an O that was chosen at random, apart from its cell's others", "that_O_in_the_perfect_film": {"its_metals_(and_how_many_O_each_has)": "Zn at 1.94 Å (4 O), In at 2.12 Å (6 O), In at 2.14 Å (6 O), In at 2.19 Å (6 O)", "Bader_charge_e": -1.28, "electron's_potential_energy_over_the_mean_at_O_eV": -0.26, "atoms_within_3.5_Å_of_it_xyz": "O 0.00 0.00 0.00; Zn 0.73 -0.62 -1.68; In -0.29 -1.82 1.04; In -2.01 0.74 -0.01; In 1.45 0.92 1.37; O -1.97 -0.73 1.86; O 0.81 -0.78 2.59; O 0.60 -2.49 -1.27; O -1.92 0.35 -2.22; O -0.08 2.20 2.00; O 1.79 2.41 -0.06; O 2.72 0.12 -1.48; O -1.81 2.84 -0.33; O 0.71 0.18 -3.40"}, "cell's_gap_eV": {"r²SCAN": 1.25, "HSE06": 2.3, "DD-PBE0": 3.16, "HISS": 3.23, "HSE06, relaxed": 2.42}, "calculated_static_permittivity_in_the_correction": 13.8, "charges": [{"charge": "+1", "starting_structures": "26", "it_is": "a chloride ion", "its_anions": [{"atom": "Cl", "its_metals_(and_how_many_O_each_has)": "In at 2.53 Å (5 O), In at 2.57 Å (5 O), In at 2.88 Å (5 O)", "Bader_charge_e": -0.63}], "from_the_chosen_site_Å": 0.61, "film's_change": {"furthest_move": "Zn by 1.99 Å", "move_over_0.5_Å": "2 Zn, 5 O and 2 In", "bonds_broken": "1 Zn–O", "bonds_made": "2 In–O, 1 Ga–O and 3 Zn–O"}, "atoms_within_3.5_Å_xyz": "Cl 0.00 0.00 0.00; In 1.29 1.36 1.69; In -2.24 1.25 0.17; In -0.83 -1.70 2.17; O 0.51 -2.40 -1.53; O -2.26 -0.14 2.01; O -2.08 0.92 -1.99; O 1.44 2.72 0.11; O 0.53 -0.35 3.02; O 0.72 0.61 -3.01; O 1.08 -2.62 1.65; Zn 0.44 -1.29 -3.00; O -1.88 -2.76 0.76; O 3.05 -0.29 1.53; O -0.27 2.59 2.31", "its_own_atoms'_wavenumbers_cm⁻¹": [255, 212, 176], "formation_energy_eV": {"r²SCAN": 1.67, "HSE06": 2.01, "DD-PBE0": 2.37, "HISS": 2.52}, "of_which_the_images'_correction_in_r²SCAN_eV": 0.09, "to_add_for_a_free_energy_eV": {"against": "1 bar of Cl₂ and 0.2 bar of O₂"}}, {"charge": "−1", "starting_structures": "44, of which 30 shared their charge with a band, or had no bond to hold it", "it_is": "a chloride ion, with two electrons trapped near it", "its_anions": [{"atom": "Cl", "its_metals_(and_how_many_O_each_has)": "In at 2.49 Å (5 O), In at 2.56 Å (5 O), Zn at 2.79 Å (3 O), In at 2.84 Å (5 O)", "Bader_charge_e": -0.63}], "trapped_electrons": {"of_the_highest_filled_level": "Zn with 3 O has 23% (and gains 0.47 e), In with 5 O has 19% (and gains 0.59 e)", "closest_of_those_metals": "Zn–In at 2.61 Å, against 3.66 in the perfect film"}, "from_the_chosen_site_Å": 0.46, "film's_change": {"furthest_move": "O by 1.70 Å", "move_over_0.5_Å": "5 O, 1 Zn and 2 In", "bonds_broken": "1 In–O and 1 Zn–O", "bonds_made": "4 In–O, 1 Ga–O and 2 Zn–O"}, "atoms_within_3.5_Å_xyz": "Cl 0.00 0.00 0.00; In -2.19 1.18 0.08; In 1.50 1.24 1.66; Zn 0.73 -1.46 -2.26; O 2.22 -1.47 -0.93; In -0.65 -1.81 2.09; O -2.13 -0.30 2.00; O -2.05 0.85 -2.08; O 0.84 0.40 -2.92; O 0.70 -0.45 2.96; O 1.68 2.58 0.04; O -0.06 2.51 2.23; O -1.68 -2.85 0.65; O 1.26 -2.75 1.64; Ga -0.63 1.50 -3.07", "its_own_atoms'_wavenumbers_cm⁻¹": [266, 242, 177], "trapped_electrons'_Kohn–Sham_level_from_the_conduction_edge_eV": {"r²SCAN": -0.09, "HSE06": -0.57, "DD-PBE0": -1.33, "HISS": -1.0, "HSE06, relaxed": -0.7}, "formation_energy_eV": {"r²SCAN": 3.03, "HSE06": 3.04, "DD-PBE0": 2.69, "HISS": 3.0, "HSE06, relaxed": 2.93}, "of_which_the_images'_correction_in_r²SCAN_eV": 0.09, "to_add_for_a_free_energy_eV": {"against": "1 bar of Cl₂ and 0.2 bar of O₂"}}], "between_the_charges'_forms_in_r²SCAN_Å": {"+1 and −1": 0.2}, "levels_from_the_conduction_edge_eV": {"(+1/−1)": {"r²SCAN": 0.68, "HSE06": 0.51, "DD-PBE0": 0.16, "HISS": 0.24}}, "stablest_of_these_charges_at_the_conduction_edge,_before_any_hop": {"r²SCAN": "+1", "HSE06": "+1", "DD-PBE0": "+1", "HISS": "+1"}, "those_methods_agree_on_it": true, "formation_energy_of_this_site's_bare_vacancy,_before_any_settling_elsewhere,_by_charge_eV": {"+2": {"r²SCAN": 3.76, "HSE06": 3.9, "DD-PBE0": 4.69, "HISS": 5.08, "HSE06, relaxed": 3.99}, "0": {"r²SCAN": 3.88, "HSE06": 3.63, "DD-PBE0": 3.69, "HISS": 4.12, "HSE06, relaxed": 3.62}}, "energy_of_filling_it_from_½Cl₂,_with_electrons_at_the_conduction_edge_eV": {"from charge 0 to +1": {"r²SCAN": -2.22, "HSE06": -1.61, "DD-PBE0": -1.31, "HISS": -1.6}, "from charge +2 to +1": {"r²SCAN": -2.1, "HSE06": -1.89, "DD-PBE0": -2.31, "HISS": -2.56}}, "if_it_parts_into_that_vacancy_and_a_distant_ion": {"added_ions_compared_in_this_cell": 1, "formation_energy_of_the_lowest_at_−1_eV": {"r²SCAN": -1.01, "HSE06": -0.77, "DD-PBE0": -1.18, "HISS": -1.38, "HSE06, relaxed": -0.79}, "its_sum_with_the_neutral_vacancy's_eV": {"r²SCAN": 2.88, "HSE06": 2.86, "DD-PBE0": 2.5, "HISS": 2.74, "HSE06, relaxed": 2.83}, "that_sum_over_the_searched_form_at_−1_eV": {"r²SCAN": -0.15, "HSE06": -0.18, "DD-PBE0": -0.19, "HISS": -0.26, "HSE06, relaxed": -0.1}, "level_(+1/−1)_with_that_sum,_from_the_conduction_edge_eV": {"r²SCAN": 0.61, "HSE06": 0.42, "DD-PBE0": 0.06, "HISS": 0.11}}, "notes": ["At charge +1, relaxing in HSE06 led to another structure, with a move of 0.6 Å, so that has no value.", "At charge +1, the film doesn't go back once the defect is undone, but in r²SCAN stays 0.21 eV over where it began.", "At charge −1, in r²SCAN, the highest filled level lies over the conduction edge or within 0.3 eV of it, so in a larger cell the band may take its electrons.", "At charge −1, the film doesn't go back once the defect is undone, but in r²SCAN stays 0.94 eV over where it began.", "In r²SCAN, HSE06, DD-PBE0 and HISS it's a shallow donor here, unless the ion can leave its site behind, and this form at −1 is at most metastable."], "note_on_the_runs": "A run of rough relaxations has up to four, with the time of all and the steps of the longest.", "run_times": ["rough r²SCAN relaxations of a search, in our DFT code, 35 runs (171 atoms): 129 to 2,130 s each on 4 vCPUs (AMD EPYC, Intel Xeon).", "relaxations with a learned potential, and not DFT (171 atoms): 9 s on one shared H100.", "r²SCAN relaxation and single point, in our DFT code, 5 runs (171 atoms): 179 to 267 s each on 8 vCPUs (AMD EPYC).", "single points in HSE06, DD-PBE0, HISS, with the search for lower states, in our DFT code, 3 runs (171 atoms): 44 to 49 s each on one H100.", "HSE06 relaxation and single point, in our DFT code, 2 runs (171 atoms): 30 to 32 s each on one H100.", "r²SCAN force constants by finite differences, in our DFT code, 3 runs (171 atoms): 232 to 563 s each on 8 vCPUs (AMD EPYC, Intel Xeon).", "the molecule Cl₂ in each method, with its modes, in our DFT code (2 atoms): 168 s on 8 vCPUs (AMD EPYC).", "the molecule O₂ in each method, in our DFT code (2 atoms): 291 s on 8 vCPUs (AMD EPYC).", "rough r²SCAN relaxations of a search, in our DFT code (171 atoms): 37 s on 8 vCPUs (AMD EPYC).", "HSE06 relaxation and single point, in our DFT code (171 atoms): 21 s on one H200.", "single points in r²SCAN, HSE06, DD-PBE0, HISS, with the search for lower states, in our DFT code (171 atoms): 126 s on one H200.", "single points in HSE06, with the search for lower states, in our DFT code (171 atoms): 46 s on one H200."]}